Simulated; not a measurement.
{"material": "amorphous SiO₂/largely crystalline HfO₂ with an oxide layer of 50% La and 50% Lu, at 10.9×10¹⁴ cations/cm²", "family": "thinner and thicker dipole layers between amorphous silica and largely crystalline hafnia", "design": {"dopant": "La", "codopant": "Lu", "share": 50, "cations": 12}, "added_cations_1e14_per_cm2": {"La": 5.44, "Lu": 5.44}, "method": "Learned potentials made this structure. NEP89 quenched the two films, and PET-MAD relaxed them, and then, with every mass set to 25 u, melted the middle of the stack at 5000 K, held it at 3200 K for 4.5 ps, cooled it to 1400 K in 9 ps and then to 100 K, and relaxed it. r²SCAN at 500 eV (PAW, Γ point, dipole correction) then relaxed it for up to 12 steps, towards 0.12 eV/Å. Atoms tagged 0 stayed where the potentials put them, and those tagged 2 moved as one body. The undoped stacks' and crystalline oxides' values were calculated beforehand in the DFT code, with the same PAW files. A threshold shift is the vacuum step of a blank, which is the same stack with a layer of HfO₂, less this stack's. The blank's layer has as many cations as this one. What HSE06 adds to the blank is taken from a blank with eight. No cell was tested for whether bonds still join the silica to the hafnia.", "check_against_measurements": "At this dose the method failed its check. With La, Al and Y, mean shifts from the blank were 0.37 V off, where predicting no shift gives 0.29, though the three came out in the measured order. From the stack with no layer, which wasn't the check's zero, they were 0.20 V off. The measured values were interpolated or scaled from other doses, and the other elements and quantities are unchecked at this one. Measured with La alone, in other stacks: −55 mV for each 10¹⁴/cm² (Suarez-Segovia et al., IEEE Electron Device Letters), and −0.35 V from a cap of unknown dose (Sato et al., VLSI Symposium 2008). No measured shift was compared for Lu.", "limits": "There is no silicon channel, gate metal or fixed charge, and the layer was put at the interface by hand. The potentials have no explicit long-range electrostatics. PET-MAD's energies favour large dipoles more than r²SCAN's do, so it probably exaggerates differences between layers. The slab's free faces can set its gap. The melt's height is fixed by an assumed volume for each oxide, which the added thickness mostly repeats.", "note": "This is one small glass. Its step scatters from glass to glass by 0.6 to 1.2 V, depending on the layer, so only the mean of many is a prediction. A state's shares are as the DFT code divides it among the atoms, and another division would give other shares.", "zero_of_the_shifts": "The blank only adds HfO₂ to HfO₂, which should shift nothing, yet its vacuum step lies 0.41 ± 0.05 V from that of the stack with no layer, for an unknown cause. So the zero of these shifts is unsure by about that much, and those from the blank were mostly more negative than the measured ones.", "threshold_shift_of_all_cells_V": {"mean": -0.626, "standard_error": 0.07, "cells": 127, "mean_from_the_stack_with_no_layer": -0.213}, "r2SCAN": {"vacuum_step_hafnia_less_silica_eV": -1.701, "slab_gap_eV": 3.493, "highest_filled_state_shares": {"O": 0.9, "Si": 0.03, "Hf": 0.0, "La": 0.0, "Lu": 0.07}, "lowest_empty_state_shares": {"O": 0.39, "Si": 0.0, "Hf": 0.2, "La": 0.41, "Lu": 0.0}, "threshold_shift_V": -0.173, "largest_force_left_eV_per_angstrom": 0.591, "dopants": {"La": {"effective_coordination_number": 5.51, "oxygen_bond_angstrom": 2.461, "share_of_its_oxygens_on_Si": 0.13, "share_of_its_oxygens_on_Hf": 0.9}, "Lu": {"effective_coordination_number": 4.67, "oxygen_bond_angstrom": 2.174, "share_of_its_oxygens_on_Si": 0.48, "share_of_its_oxygens_on_Hf": 0.57}}, "Si_O_Si_bridges": 42, "oxygens_on_one_Si": 13, "O_O_bonds": 0}, "structure_from_the_learned_potentials": {"cell_angstrom": [10.5, 10.5, 30.0], "elements": "O O O O Si O O Si O Si O Si O O O O O Si Si O O Si Si Si O Si O O O Si O O O Si Si O O O Si O Si O O Si O Si O O Si O O O O O Si O O O O O O Si O Si Si O O O Si O O Si O O Hf O O O O O Hf O Hf Hf O O O Hf Hf O Hf Hf O O Hf Hf O O O O O O O O O Hf O O Hf Hf O O O O O O O Hf O O O Hf Hf Hf O Hf Hf O O O Hf O O O Hf O O O Hf O Hf O Hf O O O O La Lu O La O O O Lu O O O O O O O Lu O Lu La Lu La O La O O Lu La", "tags": "111010101100111010101010011111110101000001110000000000011001110011110001112212122212112122222111111122121221212212112121112111222212211221112122111111111111111111111111111111", "positions_angstrom": [[2.716, 5.506, 11.404], [7.708, 8.242, 9.512], [9.87, 2.899, 11.722], [5.884, 2.443, 5.315], [9.951, 0.691, 15.855], [0.564, 1.267, 5.23], [6.718, 1.219, 12.223], [8.22, 1.629, 8.116], [8.663, 5.984, 9.202], [3.22, 4.188, 12.357], [4.979, 0.571, 7.081], [3.121, 4.092, 7.498], [5.596, 9.343, 11.999], [0.752, 9.252, 9.692], [1.066, 6.849, 14.414], [8.508, 2.124, 5.076], [9.794, 0.254, 11.299], [9.2, 8.319, 5.693], [1.669, 8.227, 8.834], [8.0, 7.351, 5.087], [5.642, 0.62, 9.825], [5.835, 0.018, 8.334], [10.476, 7.143, 13.218], [1.862, 1.843, 8.593], [3.276, 1.653, 5.447], [4.601, 7.798, 8.811], [8.486, 1.971, 9.68], [3.024, 4.867, 8.932], [10.301, 5.772, 12.31], [1.877, 5.389, 9.976], [0.526, 4.52, 10.201], [1.314, 6.771, 9.412], [7.012, 6.582, 7.364], [9.832, 4.536, 11.331], [3.934, 6.487, 5.985], [3.209, 8.467, 9.406], [9.583, 1.3, 7.312], [5.411, 6.386, 5.291], [4.66, 1.943, 6.265], [0.157, 7.94, 5.043], [6.974, 6.236, 5.762], [1.837, 0.152, 11.645], [3.045, 1.656, 9.68], [9.822, 1.724, 10.591], [1.915, 0.639, 7.501], [9.534, 1.0, 5.709], [1.792, 3.168, 7.63], [2.84, 7.321, 5.126], [8.152, 7.243, 8.324], [7.395, 0.229, 7.927], [2.162, 9.77, 5.24], [4.149, 7.168, 7.427], [7.429, 4.682, 5.444], [3.195, 5.057, 6.21], [1.643, 8.293, 5.623], [4.21, 1.032, 11.953], [5.246, 6.893, 9.987], [9.048, 9.944, 5.442], [7.467, 2.858, 7.357], [8.2, 4.652, 11.359], [4.788, 4.014, 12.068], [5.586, 0.347, 11.422], [4.41, 3.12, 7.354], [1.981, 0.748, 5.856], [2.807, 1.419, 11.289], [0.566, 1.782, 9.567], [5.543, 8.976, 8.347], [2.37, 2.851, 11.918], [7.337, 3.072, 5.749], [9.196, 7.953, 7.296], [1.437, 8.235, 7.22], [0.554, 9.714, 11.239], [0.198, 5.683, 20.931], [0.541, 8.85, 21.21], [2.21, 0.568, 24.529], [0.458, 6.966, 24.953], [6.531, 0.411, 18.041], [2.214, 9.814, 22.944], [2.846, 4.571, 13.867], [5.711, 9.822, 22.941], [9.209, 0.569, 24.527], [5.71, 7.295, 23.142], [3.032, 6.143, 15.117], [5.71, 0.572, 24.525], [7.33, 8.423, 21.324], [9.128, 7.383, 14.1], [5.71, 2.045, 23.135], [7.166, 8.992, 17.593], [7.461, 8.408, 23.425], [7.461, 4.526, 24.898], [5.71, 5.821, 24.53], [0.462, 3.154, 23.427], [3.962, 4.525, 24.901], [2.785, 2.188, 17.656], [9.297, 4.11, 20.743], [7.618, 5.262, 18.056], [0.314, 3.022, 21.38], [4.423, 5.733, 20.745], [8.958, 2.245, 19.709], [2.272, 7.081, 19.973], [0.46, 4.524, 24.898], [9.211, 7.29, 23.132], [4.198, 8.454, 21.31], [7.463, 6.968, 24.952], [7.373, 3.335, 21.313], [7.461, 3.158, 23.424], [2.21, 7.287, 23.138], [2.026, 3.99, 19.446], [3.959, 8.406, 23.428], [5.788, 7.264, 20.672], [7.461, 9.776, 24.9], [0.459, 9.774, 24.895], [7.062, 3.273, 14.294], [2.21, 2.037, 23.137], [5.855, 8.403, 19.031], [3.883, 0.397, 20.567], [3.958, 6.967, 24.957], [5.606, 4.056, 20.506], [9.212, 2.04, 23.137], [0.234, 7.475, 17.764], [5.092, 2.416, 19.356], [2.24, 5.28, 20.917], [3.96, 3.158, 23.426], [8.354, 1.265, 18.153], [3.787, 3.326, 21.307], [2.469, 9.348, 20.531], [2.21, 5.818, 24.53], [5.71, 4.573, 22.943], [3.96, 1.717, 24.953], [3.962, 9.776, 24.902], [3.049, 2.101, 19.746], [7.459, 1.719, 24.95], [9.208, 9.818, 22.942], [4.92, 1.057, 15.557], [2.135, 7.29, 17.968], [9.211, 4.567, 22.94], [0.46, 1.715, 24.956], [8.142, 7.232, 17.861], [8.597, 3.406, 15.534], [7.35, 5.819, 20.218], [9.21, 5.82, 24.524], [2.998, 7.949, 16.298], [0.461, 8.404, 23.424], [2.213, 4.566, 22.945], [0.872, 0.063, 15.589], [9.061, 1.495, 14.732], [9.426, 4.691, 18.733], [6.009, 0.093, 20.573], [6.226, 6.657, 14.776], [10.046, 1.926, 17.011], [3.012, 10.286, 16.436], [4.83, 5.323, 15.761], [0.371, 8.424, 12.234], [7.847, 5.428, 15.989], [6.725, 3.382, 12.258], [5.78, 4.711, 18.525], [8.678, 10.014, 19.255], [4.203, 7.318, 14.03], [2.6, 9.258, 18.536], [8.739, 10.265, 16.543], [7.54, 3.037, 17.2], [10.285, 4.449, 15.847], [7.359, 6.619, 10.751], [2.171, 5.453, 16.966], [1.009, 3.706, 17.533], [9.505, 7.531, 20.002], [9.864, 6.572, 15.961], [4.967, 3.176, 16.827], [6.469, 8.645, 15.781], [10.051, 0.655, 21.047], [1.534, 0.738, 20.052], [6.34, 6.539, 12.673], [4.585, 7.47, 12.002], [6.704, 0.345, 14.491]]}, "structure_after_r2SCAN": {"cell_angstrom": [10.5, 10.5, 30.0], "elements": "O O O O Si O O Si O Si O Si O O O O O Si Si O O Si Si Si O Si O O O Si O O O Si Si O O O Si O Si O O Si O Si O O Si O O O O O Si O O O O O O Si O Si Si O O O Si O O Si O O Hf O O O O O Hf O Hf Hf O O O Hf Hf O Hf Hf O O Hf Hf O O O O O O O O O Hf O O Hf Hf O O O O O O O Hf O O O Hf Hf Hf O Hf Hf O O O Hf O O O Hf O O O Hf O Hf O Hf O O O O La Lu O La O O O Lu O O O O O O O Lu O Lu La Lu La O La O O Lu La", "tags": "111010101100111010101010011111110101000001110000000000011001110011110001112212122212112122222111111122121221212212112121112111222212211221112122111111111111111111111111111111", "positions_angstrom": [[2.345, 5.542, 11.336], [7.746, 8.219, 9.517], [9.651, 3.335, 11.396], [5.884, 2.443, 5.315], [9.466, 1.043, 15.53], [0.564, 1.267, 5.23], [6.687, 1.176, 12.088], [8.22, 1.629, 8.116], [8.74, 5.958, 9.263], [2.908, 4.269, 12.29], [4.979, 0.571, 7.081], [3.121, 4.092, 7.498], [5.284, 9.382, 11.758], [0.788, 9.482, 9.604], [0.562, 6.856, 14.035], [8.508, 2.124, 5.076], [9.858, 0.553, 11.336], [9.2, 8.319, 5.693], [1.65, 8.351, 8.825], [8.0, 7.351, 5.087], [5.554, 0.73, 9.744], [5.835, 0.018, 8.334], [10.097, 7.343, 12.806], [1.862, 1.843, 8.593], [3.276, 1.653, 5.447], [4.608, 7.799, 8.794], [8.432, 2.004, 9.648], [2.941, 4.961, 8.878], [9.717, 6.204, 11.679], [1.684, 5.458, 9.819], [0.309, 4.649, 9.78], [1.219, 6.941, 9.438], [7.012, 6.582, 7.364], [9.355, 4.906, 10.612], [3.934, 6.487, 5.985], [3.214, 8.478, 9.414], [9.583, 1.3, 7.312], [5.411, 6.386, 5.291], [4.66, 1.943, 6.265], [0.157, 7.94, 5.043], [6.974, 6.236, 5.762], [1.918, 0.186, 11.635], [3.046, 1.697, 9.674], [9.795, 1.988, 10.546], [1.915, 0.639, 7.501], [9.534, 1.0, 5.709], [1.792, 3.168, 7.63], [2.84, 7.321, 5.126], [8.152, 7.243, 8.324], [7.395, 0.229, 7.927], [2.162, 9.77, 5.24], [4.149, 7.168, 7.427], [7.429, 4.682, 5.444], [3.195, 5.057, 6.21], [1.643, 8.293, 5.623], [4.241, 1.288, 11.947], [5.24, 6.878, 9.941], [9.048, 9.944, 5.442], [7.467, 2.858, 7.357], [7.705, 4.74, 11.136], [4.457, 4.19, 11.932], [5.488, 0.395, 11.321], [4.41, 3.12, 7.354], [1.981, 0.748, 5.856], [2.787, 1.515, 11.28], [0.558, 1.876, 9.54], [5.567, 8.976, 8.364], [2.146, 2.868, 11.887], [7.337, 3.072, 5.749], [9.196, 7.953, 7.296], [1.437, 8.235, 7.22], [0.534, 9.951, 11.154], [-0.375, 5.969, 20.628], [-0.043, 9.162, 20.884], [1.622, 0.907, 24.195], [-0.13, 7.305, 24.619], [6.012, 0.756, 17.704], [1.626, 10.153, 22.61], [2.524, 4.622, 13.807], [5.123, 10.161, 22.607], [8.621, 0.908, 24.193], [5.122, 7.634, 22.808], [2.493, 6.372, 14.847], [5.122, 0.91, 24.191], [6.77, 8.762, 20.998], [8.706, 7.653, 13.593], [5.122, 2.384, 22.801], [6.67, 9.323, 17.352], [6.873, 8.747, 23.091], [6.873, 4.865, 24.564], [5.122, 6.16, 24.196], [-0.126, 3.493, 23.093], [3.374, 4.864, 24.567], [2.214, 2.514, 17.357], [8.717, 4.404, 20.423], [7.082, 5.549, 17.715], [-0.274, 3.306, 21.047], [3.868, 6.066, 20.366], [8.308, 2.523, 19.418], [1.646, 7.401, 19.645], [-0.128, 4.863, 24.564], [8.623, 7.629, 22.798], [3.623, 8.77, 20.966], [6.875, 7.307, 24.618], [6.78, 3.675, 20.992], [6.873, 3.497, 23.09], [1.622, 7.626, 22.805], [1.427, 4.297, 19.144], [3.371, 8.745, 23.095], [5.237, 7.601, 20.351], [6.873, 10.115, 24.566], [-0.129, 10.112, 24.561], [6.488, 3.408, 14.001], [1.622, 2.376, 22.803], [5.302, 8.744, 18.72], [3.261, 0.733, 20.321], [3.37, 7.306, 24.623], [5.023, 4.368, 20.18], [8.624, 2.379, 22.803], [-0.311, 7.79, 17.342], [4.492, 2.686, 19.092], [1.675, 5.606, 20.584], [3.372, 3.496, 23.092], [7.835, 1.601, 17.799], [3.178, 3.686, 20.983], [1.893, 9.65, 20.18], [1.622, 6.156, 24.196], [5.122, 4.912, 22.609], [3.372, 2.056, 24.619], [3.374, 10.114, 24.568], [2.443, 2.419, 19.434], [6.871, 2.058, 24.616], [8.62, 10.156, 22.608], [4.324, 1.399, 15.326], [1.582, 7.61, 17.616], [8.623, 4.906, 22.607], [-0.128, 2.054, 24.622], [7.585, 7.517, 17.513], [8.054, 3.751, 15.149], [6.812, 6.165, 19.866], [8.622, 6.159, 24.19], [2.395, 8.242, 15.92], [-0.127, 8.742, 23.09], [1.625, 4.905, 22.612], [0.328, 0.32, 15.212], [8.669, 1.917, 14.401], [8.881, 4.976, 18.426], [5.384, 0.457, 20.217], [5.643, 7.008, 14.631], [9.595, 2.192, 16.758], [2.445, 10.618, 16.063], [4.302, 5.688, 15.632], [0.265, 8.643, 12.063], [7.315, 5.759, 15.623], [6.333, 3.377, 11.93], [5.282, 4.946, 18.221], [8.161, 10.273, 18.836], [3.653, 7.506, 13.725], [2.103, 9.554, 18.203], [8.178, 10.65, 16.134], [7.053, 3.347, 16.828], [9.745, 4.782, 15.556], [7.291, 6.837, 11.01], [1.663, 5.741, 16.708], [0.442, 4.022, 17.23], [8.98, 7.793, 19.634], [9.297, 6.883, 15.553], [4.363, 3.472, 16.464], [5.958, 8.996, 15.537], [9.467, 0.94, 20.696], [0.938, 1.024, 19.679], [5.931, 6.761, 12.6], [4.184, 7.54, 11.727], [6.246, 0.706, 14.388]]}, "run_times": ["melt and quench of 2 cells with the learned potential PET-MAD, 64 runs (174 atoms): 2,757 to 5,370 s each on 4 vCPUs (AMD EPYC, Intel Xeon).", "r²SCAN relaxation, 128 runs (174 atoms): 119 to 1,285 s each on 16 vCPUs (AMD EPYC, Intel Xeon).", "HSE06 single point, 3 runs (174 atoms): 583 to 1,109 s each on 16 vCPUs (AMD EPYC, Intel Xeon)."]}